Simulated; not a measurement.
{"material": "amorphous SiO₂/largely crystalline HfO₂ with an oxide layer of 75% Ga and 25% Pr", "family": "dipole layers between amorphous silica and largely crystalline hafnia", "design": {"dopant": "Ga", "codopant": "Pr", "share": 25}, "added_cations_1e14_per_cm2": {"Ga": 5.44, "Pr": 1.81}, "method": "Learned potentials made this structure. NEP89 quenched the two films, and PET-MAD relaxed them, and then, with every mass set to 25 u, melted the middle of the stack at 5000 K, held it at 3200 K for 4.5 ps, cooled it to 1400 K in 9 ps and then to 100 K, and relaxed it. r²SCAN in our DFT code at 500 eV (PAW, Γ point, dipole correction) then relaxed it for up to 12 steps, towards 0.12 eV/Å. Atoms tagged 0 stayed where the potentials put them, and those tagged 2 moved as one body. The undoped stacks' and crystalline oxides' values were calculated beforehand in our DFT code, with the same PAW files. A threshold shift is the vacuum step of a blank, which is the same stack with a layer of HfO₂, less this stack's. The learned potential is poor for open 4f shells, so it melted La in place of Pr, and only the DFT relaxation tells the two apart. There Pr is trivalent, with its 4f electrons held in the core, so their levels are left out of the gap.", "check_against_measurements": "This method missed its check: for six elements, differences between mean shifts were 0.32 V off, where 0.25 was allowed and predicting no change gives 0.44. That supports a large change's direction, and not its size. The other quantities are unchecked. No measured shift was compared for Ga. No measured shift was compared for Pr.", "limits": "There is no silicon channel, gate metal or fixed charge, and the layer was put at the interface by hand. The potentials have no explicit long-range electrostatics. PET-MAD's energies favour large dipoles more than r²SCAN's do, so it probably exaggerates differences between layers. The slab's free faces can set its gap. The melt's height is fixed by an assumed volume for each oxide, which the added thickness mostly repeats.", "note": "This is one small glass. Its step scatters from glass to glass by 0.6 to 1.2 V, depending on the layer, so only the mean of many is a prediction. A state's shares are as our DFT code divides it among the atoms, and another division would give other shares.", "caution": "Some of these results are doubtful; see the notes after them.", "zero_of_the_shifts": "The blank only adds HfO₂ to HfO₂, which should shift nothing, yet its vacuum step lies 0.26 ± 0.05 V from that of the stack with no layer, for an unknown cause. So the zero of these shifts is unsure by about that much, and those from the blank were mostly more negative than the measured ones. This layer's mean shift is negative from the blank and positive from the stack with no layer, so the calculation doesn't show which way it moves a threshold.", "threshold_shift_of_all_cells_V": {"mean": -0.034, "standard_error": 0.068, "cells": 127, "mean_from_the_stack_with_no_layer": 0.227}, "r2SCAN": {"vacuum_step_hafnia_less_silica_eV": -1.717, "slab_gap_eV": 4.009, "highest_filled_state_shares": {"Si": 0.03, "O": 0.96, "Hf": 0.0, "Pr": 0.01, "Ga": 0.0}, "lowest_empty_state_shares": {"Si": 0.01, "O": 0.52, "Hf": 0.25, "Pr": 0.04, "Ga": 0.19}, "threshold_shift_V": -0.124, "largest_force_left_eV_per_angstrom": 0.064, "dopants": {"Ga": {"effective_coordination_number": 4.31, "oxygen_bond_angstrom": 1.889, "share_of_its_oxygens_on_Si": 0.25, "share_of_its_oxygens_on_Hf": 0.71}, "Pr": {"effective_coordination_number": 4.51, "oxygen_bond_angstrom": 2.368, "share_of_its_oxygens_on_Si": 0.7, "share_of_its_oxygens_on_Hf": 0.3}}, "Si_O_Si_bridges": 43, "oxygens_on_one_Si": 10, "O_O_bonds": 0}, "structure_from_the_learned_potentials": {"cell_angstrom": [10.5, 10.5, 29.0], "elements": "Si O O O O Si Si O O O Si O Si O O Si Si O Si Si O O O O O O O Si O O Si O O O O O O O Si O Si Si O O Si O Si O O O O Si O O O O Si O O O Si O O Si O O Si O O Si Si Si O O O O Hf O O Hf Hf O O O O O Hf O O O O O Hf O O O Hf O O O O O O Hf O O Hf Hf Hf O O O O O Hf O O Hf Hf Hf O O Hf O O Hf O O O O Hf Hf O O Hf O Hf O Hf Hf O Hf Hf O O O O O Pr O Ga Ga O O Ga O Ga O Ga O O O Pr Ga", "tags": "11111010010010001101010101001101001111001001101010010010000111100101101111211121121112111212112221221111212212122111111222222121212211222212222211111111111111111111", "positions_angstrom": [[0.197, 4.435, 10.878], [5.668, 7.309, 11.652], [1.441, 10.254, 9.749], [7.196, 1.445, 13.045], [9.966, 6.621, 15.7], [1.683, 9.349, 5.992], [9.174, 6.784, 9.707], [3.358, 4.165, 8.588], [4.925, 0.256, 5.75], [8.202, 7.792, 10.504], [9.61, 0.079, 6.176], [5.833, 0.377, 8.216], [3.442, 1.749, 11.518], [0.012, 7.313, 8.868], [5.95, 8.423, 5.42], [5.747, 9.278, 8.486], [8.548, 2.504, 10.079], [2.254, 2.611, 12.166], [7.364, 8.308, 6.264], [5.815, 2.188, 13.486], [2.105, 6.207, 7.835], [0.258, 4.128, 12.506], [8.967, 1.576, 5.998], [7.323, 9.454, 12.23], [4.511, 8.769, 7.541], [5.256, 8.905, 9.933], [7.072, 8.589, 7.848], [4.584, 9.181, 5.947], [9.506, 0.363, 13.043], [4.846, 2.023, 12.193], [1.116, 0.447, 8.297], [9.66, 5.693, 10.82], [8.209, 4.13, 6.688], [3.106, 8.949, 5.269], [0.833, 9.232, 12.062], [1.343, 2.925, 14.72], [7.703, 3.547, 10.951], [5.066, 1.392, 14.724], [8.014, 2.541, 6.92], [8.266, 6.064, 8.589], [0.238, 9.904, 13.425], [0.682, 6.831, 7.464], [0.907, 7.991, 6.385], [3.084, 0.18, 11.805], [7.248, 7.851, 11.864], [1.533, 2.036, 8.282], [8.093, 0.401, 12.23], [8.243, 2.182, 8.492], [2.624, 4.88, 13.408], [2.145, 10.183, 7.304], [6.48, 2.259, 6.513], [2.068, 9.614, 11.098], [10.131, 0.107, 7.734], [10.202, 5.732, 6.808], [8.677, 0.436, 18.036], [7.892, 6.78, 6.095], [8.597, 5.654, 7.039], [3.987, 2.076, 7.322], [8.492, 9.428, 5.857], [1.573, 5.019, 10.248], [1.658, 3.617, 13.299], [3.909, 6.382, 9.787], [10.11, 3.127, 10.124], [5.31, 1.259, 6.954], [0.48, 10.253, 5.298], [3.543, 1.951, 9.93], [3.064, 2.584, 8.52], [8.446, 0.999, 10.758], [3.03, 8.293, 11.132], [2.675, 5.5, 9.155], [4.452, 7.662, 10.628], [0.514, 7.838, 15.469], [1.879, 3.172, 17.965], [1.727, 5.649, 18.089], [1.871, 9.418, 21.917], [1.522, 0.117, 14.12], [7.152, 9.477, 18.376], [7.185, 0.264, 20.089], [8.869, 9.418, 21.916], [3.696, 9.898, 18.002], [1.802, 6.885, 19.651], [3.621, 9.092, 23.73], [3.234, 8.143, 19.279], [6.132, 3.719, 13.788], [10.335, 0.283, 20.06], [1.866, 1.445, 21.716], [0.166, 4.289, 18.452], [0.088, 0.947, 16.547], [8.956, 3.162, 17.88], [5.37, 4.166, 21.916], [6.923, 2.744, 19.433], [8.871, 4.17, 21.919], [5.162, 7.22, 19.727], [3.768, 0.424, 20.021], [3.62, 1.399, 23.67], [0.119, 6.651, 23.68], [3.622, 0.031, 22.199], [3.745, 5.458, 16.257], [7.12, 6.65, 23.675], [1.871, 4.17, 21.914], [8.914, 8.358, 18.008], [3.849, 2.874, 19.487], [5.364, 3.512, 17.334], [7.077, 4.471, 18.207], [0.123, 3.84, 23.729], [5.369, 5.966, 18.193], [5.37, 7.945, 23.306], [0.119, 0.033, 22.2], [5.387, 6.843, 16.176], [7.119, 3.84, 23.731], [0.068, 5.51, 20.103], [0.119, 9.093, 23.729], [8.868, 1.446, 21.719], [7.182, 7.964, 19.809], [3.584, 4.475, 18.112], [7.105, 5.592, 16.279], [5.32, 8.99, 18.845], [8.764, 1.721, 19.68], [8.929, 6.973, 19.653], [8.869, 7.946, 23.306], [8.871, 6.697, 21.722], [3.621, 6.65, 23.678], [5.369, 2.694, 23.305], [5.368, 1.445, 21.719], [0.12, 1.4, 23.672], [2.057, 1.804, 19.605], [7.118, 9.091, 23.73], [4.188, 8.543, 16.552], [5.368, 6.693, 21.722], [7.244, 5.417, 20.018], [8.87, 2.694, 23.305], [1.869, 7.947, 23.31], [1.913, 7.494, 14.708], [8.96, 5.682, 18.078], [0.12, 5.285, 22.207], [5.371, 9.416, 21.914], [3.621, 5.283, 22.204], [7.121, 1.399, 23.676], [0.011, 9.756, 18.236], [7.12, 5.282, 22.204], [1.869, 6.697, 21.725], [1.87, 2.695, 23.302], [7.121, 0.033, 22.202], [3.62, 3.841, 23.73], [3.107, 0.496, 16.261], [10.167, 8.821, 14.465], [0.141, 2.815, 19.815], [6.911, 8.209, 16.594], [7.997, 4.614, 12.986], [5.478, 0.708, 17.843], [8.96, 1.711, 16.608], [1.602, 1.32, 15.576], [0.225, 8.12, 19.64], [3.585, 5.607, 20.013], [8.402, 6.948, 16.579], [0.923, 8.627, 16.83], [3.101, 6.073, 14.626], [7.803, 6.844, 12.962], [5.717, 1.916, 16.41], [7.446, 1.931, 15.79], [1.834, 0.173, 18.482], [4.625, 7.148, 14.361], [3.698, 9.49, 14.518], [5.347, 1.649, 19.72]]}, "structure_after_r2SCAN": {"cell_angstrom": [10.5, 10.5, 29.0], "elements": "Si O O O O Si Si O O O Si O Si O O Si Si O Si Si O O O O O O O Si O O Si O O O O O O O Si O Si Si O O Si O Si O O O O Si O O O O Si O O O Si O O Si O O Si O O Si Si Si O O O O Hf O O Hf Hf O O O O O Hf O O O O O Hf O O O Hf O O O O O O Hf O O Hf Hf Hf O O O O O Hf O O Hf Hf Hf O O Hf O O Hf O O O O Hf Hf O O Hf O Hf O Hf Hf O Hf Hf O O O O O Pr O Ga Ga O O Ga O Ga O Ga O O O Pr Ga", "tags": "11111010010010001101010101001101001111001001101010010010000111100101101111211121121112111212112221221111212212122111111222222121212211222212222211111111111111111111", "positions_angstrom": [[0.177, 4.448, 10.848], [5.697, 7.318, 11.61], [1.41, 10.238, 9.75], [7.252, 1.505, 13.052], [10.079, 6.785, 15.793], [1.683, 9.349, 5.992], [9.168, 6.8, 9.699], [3.358, 4.165, 8.588], [4.925, 0.256, 5.75], [8.215, 7.824, 10.495], [9.61, 0.079, 6.176], [5.833, 0.377, 8.216], [3.444, 1.754, 11.512], [0.012, 7.313, 8.868], [5.95, 8.423, 5.42], [5.747, 9.278, 8.486], [8.554, 2.512, 10.062], [2.38, 2.728, 12.21], [7.364, 8.308, 6.264], [5.836, 2.221, 13.406], [2.105, 6.207, 7.835], [0.251, 4.132, 12.469], [8.967, 1.576, 5.998], [7.328, 9.494, 12.216], [4.511, 8.769, 7.541], [5.229, 8.934, 9.93], [7.072, 8.589, 7.848], [4.584, 9.181, 5.947], [9.521, 0.434, 13.001], [4.9, 1.855, 12.135], [1.116, 0.447, 8.297], [9.637, 5.701, 10.814], [8.209, 4.13, 6.688], [3.106, 8.949, 5.269], [0.819, 9.235, 12.101], [1.36, 3.093, 14.694], [7.719, 3.562, 10.928], [5.144, 1.466, 14.697], [8.014, 2.541, 6.92], [8.266, 6.064, 8.589], [0.235, 9.983, 13.428], [0.682, 6.831, 7.464], [0.907, 7.991, 6.385], [2.995, 0.216, 11.83], [7.262, 7.884, 11.855], [1.533, 2.036, 8.282], [8.103, 0.437, 12.205], [8.243, 2.182, 8.492], [2.551, 5.085, 13.34], [2.145, 10.183, 7.304], [6.48, 2.259, 6.513], [2.033, 9.614, 11.107], [10.131, 0.107, 7.734], [10.202, 5.732, 6.808], [8.624, 0.733, 17.92], [7.892, 6.78, 6.095], [8.597, 5.654, 7.039], [3.987, 2.076, 7.322], [8.492, 9.428, 5.857], [1.559, 5.023, 10.234], [1.68, 3.753, 13.264], [3.891, 6.393, 9.802], [10.114, 3.132, 10.097], [5.31, 1.259, 6.954], [0.48, 10.253, 5.298], [3.525, 1.944, 9.93], [3.064, 2.584, 8.52], [8.443, 1.012, 10.731], [3.031, 8.323, 11.136], [2.675, 5.5, 9.155], [4.449, 7.678, 10.628], [0.576, 8.028, 15.504], [1.895, 3.432, 17.875], [1.743, 5.913, 17.999], [1.861, 9.715, 21.821], [1.498, 0.254, 14.094], [7.146, 9.744, 18.263], [7.146, 0.581, 19.992], [8.86, 9.715, 21.819], [3.702, 10.119, 17.926], [1.822, 7.168, 19.548], [3.612, 9.389, 23.633], [3.255, 8.404, 19.183], [6.02, 3.786, 13.604], [10.269, 0.538, 19.945], [1.857, 1.742, 21.619], [0.185, 4.559, 18.373], [0.062, 1.154, 16.48], [9.007, 3.431, 17.805], [5.36, 4.463, 21.819], [6.94, 3.038, 19.317], [8.861, 4.467, 21.823], [5.239, 7.442, 19.62], [3.8, 0.703, 19.917], [3.61, 1.696, 23.574], [0.11, 6.948, 23.584], [3.612, 0.328, 22.103], [3.754, 5.696, 16.136], [7.111, 6.947, 23.579], [1.862, 4.467, 21.818], [8.941, 8.651, 17.905], [3.892, 3.143, 19.381], [5.354, 3.77, 17.217], [7.049, 4.751, 18.098], [0.113, 4.137, 23.632], [5.364, 6.218, 18.049], [5.36, 8.242, 23.209], [0.11, 0.33, 22.104], [5.396, 7.086, 16.049], [7.109, 4.137, 23.634], [0.073, 5.795, 20.009], [0.11, 9.39, 23.632], [8.858, 1.743, 21.622], [7.227, 8.282, 19.734], [3.588, 4.742, 18.01], [7.122, 5.829, 16.15], [5.341, 9.227, 18.759], [8.775, 2.01, 19.579], [8.959, 7.284, 19.557], [8.86, 8.243, 23.21], [8.862, 6.994, 21.625], [3.612, 6.947, 23.581], [5.36, 2.991, 23.209], [5.358, 1.742, 21.623], [0.11, 1.697, 23.576], [2.105, 2.092, 19.506], [7.109, 9.388, 23.634], [4.238, 8.774, 16.474], [5.358, 6.99, 21.626], [7.118, 5.749, 19.919], [8.861, 2.992, 23.208], [1.86, 8.244, 23.213], [1.936, 7.726, 14.664], [8.907, 5.95, 18.034], [0.111, 5.582, 22.11], [5.362, 9.713, 21.817], [3.612, 5.58, 22.108], [7.111, 1.696, 23.58], [0.01, 10.047, 18.134], [7.111, 5.579, 22.107], [1.859, 6.994, 21.628], [1.861, 2.992, 23.205], [7.112, 0.33, 22.106], [3.61, 4.138, 23.633], [3.105, 0.706, 16.201], [10.149, 8.972, 14.53], [0.174, 3.091, 19.74], [6.944, 8.432, 16.504], [7.962, 4.645, 12.929], [5.536, 0.946, 17.728], [8.957, 1.996, 16.528], [1.592, 1.486, 15.527], [0.24, 8.398, 19.558], [3.601, 5.88, 19.92], [8.421, 7.176, 16.47], [1.02, 8.855, 16.832], [3.098, 6.296, 14.513], [7.813, 6.893, 12.969], [5.763, 2.182, 16.319], [7.491, 2.468, 15.711], [1.842, 0.44, 18.438], [4.61, 7.396, 14.238], [3.684, 9.711, 14.442], [5.399, 1.89, 19.616]]}, "notes_on_the_results": {"known_limit": "Where our DFT code holds a lanthanide's 4f shell in the core, it uses pslibrary's PAW files with an added f projector. That projector was set by agreement with VASP, so a repeat in VASP isn't wholly independent. "}, "run_times": ["melt and quench of 2 cells with the learned potential PET-MAD, 64 runs (164 atoms): 2,189 to 5,315 s each on 4 vCPUs (AMD EPYC, Intel Xeon).", "r²SCAN relaxation in our DFT code, 127 runs (164 atoms): 112 to 1,288 s each on 16 vCPUs (AMD EPYC, Intel Xeon).", "HSE06 single point in our DFT code, 4 runs (164 atoms): 423 to 804 s each on 16 vCPUs (AMD EPYC, Intel Xeon).", "r²SCAN relaxation in our DFT code (164 atoms): 599 s on 16 vCPUs (AMD EPYC)."]}